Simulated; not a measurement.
{"series": "Guests making the same hops into vacancies of amorphous Ir₄₅Ta₅₅, in which only the guest changes", "guest": "Ir", "host": "amorphous Ir₄₅Ta₅₅", "what": "One Ir atom on a site of Ir or Ta, hopping into a vacancy of that site's element beside it. A real glass needn't diffuse by vacancies, which can close up, above all when it's warm.", "method": "Plane-wave PAW DFT in our DFT code, in neutral cells at the host's own lattice, with a Gaussian smearing of 0.1 eV and no vibrational terms. r²SCAN relaxed the atoms to about 0.025 eV/Å, and ran climbing-image elastic bands to 0.06, at the one k-point (¼, ¼, ¼) and without the program's default test that a top has only one unstable direction. Its energies are single points with a search for lower electronic states, on a shifted 2×2×2 mesh, with a smooth cutoff centred on 570 eV, and are extrapolated to no smearing. PBEsol and RPBE have the same structures, scaled to the host's volume in that functional, with no relaxation or search of their own, so a very low barrier can come out negative. They start from r²SCAN's state, or for a foreign guest from V to Ni afresh, with a moment on it.", "search": "The learned potential PET-MAD-S 1.6 tried 24 random vacancies, each with up to three of its nearest like atoms. 20 stayed open at both ends of a hop with a barrier, and each took its easiest such hop. r²SCAN ran 12 of them for the host's own atom, and these are among those that it confirmed. So they aren't a fair sample of all its sites, and probably favour that atom over a guest. A guest starts from that atom's band. The potential also relaxed three bowed paths for it, and r²SCAN ran the lowest that went another way, if that was about as low. Other neighbours' hops, and the vacancy's way back round the guest, weren't tried.", "definitions": "The substitution energy is that of exchanging a host atom for the guest, with both elements as reservoirs. It and the binding count from any lower state to which the host relaxed once its atom was put back (host_settled_by_eV). A vacancy's formation energy is against its own element too. The binding is positive where the guest makes the vacancy cheaper to form. The barrier is the path's top over its start. The activation over the host's own atom is the guest's barrier, less that atom's on the same hop and less the binding. An element's reference is its crystal, relaxed in each functional: face-centred cubic Ir; body-centred cubic Ta. A rate is (kT/h) exp(−barrier/kT), with that prefactor assumed, for a guest that is already at the start. It ignores the hop back, and so is no rate of diffusion. Neighbours lie within 0.45 Å of the sum of the two covalent radii. Charges and volumes are Bader's, and are null where the program warned of unstable basins at or beside the guest, and for Be, whose charges proved erratic. Moments are Hirshfeld's, and in a host that is otherwise no magnet a small one on the cell alone may be an artefact. atoms_near lists those within 3.6 Å of the guest, by their x, y and z from it in Å. band is at the one k-point, and gives each image's distance of the guest from its start in Å, and its energy in eV. Of the other bands, an unfinished one was usually stopped as too high, so its top is no saddle, and one to no well ends under 0.05 eV below its top. band's_warnings are the program's own codes. estimated_change_at_a_relaxed_volume_eV comes from the pressures and the bulk modulus, and isn't included in any value.", "lab_check": "This missed its check. In 14 cases in glasses of metals alone, changes between guests in the main method's mean activation over the host's own atom were set against those in measured activation energies of diffusion (Hahn et al., 1987; Dörner and Mehrer, 1991; Sharma et al., 1994; Faupel et al., 2003). They were off by a mean of 0.28 eV, or 99% of their measured size, and 3 of the 6 over 0.3 eV had the right sign. No barrier, binding, substitution energy or vacancy's energy was checked by itself.", "known_errors": "Sites differ, and one guest's barriers in one host scatter by a median 60% of their mean. A missed path leaves a barrier too high. Twice as many bowed paths from another seed moved 48 barriers by a mean of 0.000 eV (0.0% of their mean size). Going from the one k-point to the mesh moved 1309 barriers of voids and vacancies by a mean of 0.05 eV (5% of their mean size), and a 3×3×3 mesh then moved 16 voids' barriers by a mean of 0.02 eV (1% of their mean size). VASP's r²SCAN, on the same structures, differed from 23 barriers by a mean of 0.005 eV (0.5% of their mean size). The test of a top's order left 13 voids' barriers unchanged, 12 of them in metallic glasses. Three more, in trial cells of nitrides, gave no comparison, as the repeat found a lower start. No larger cell was tried.", "the_host": {"cells": "3 periodic cells with no surface, chosen from four or five for a low energy and no strong Bragg peak, though so small a cell can be partly ordered or demixed. Learned potentials quenched them from the melt (NEP89, under 1 GPa, at about 40 and 100 K/ps; PET-MAD-S 1.6 at about 70 K/ps). The learned PET-MAD-S 1.6 annealed each briefly and kept whichever of 630 or more local disturbances, swaps of unlike atoms among them, lowered it, and r²SCAN relaxed it to about zero stress. Such a glass can still settle further, and a deposited film can be more porous, less pure or crystalline.", "atoms_in_a_cell": {"Ir": 45, "Ta": 55}, "in_r²SCAN_without_spin": {"density_g_cm3": 18.39, "one_cell's_rough_bulk_modulus_GPa": 260, "states_at_the_Fermi_level_per_eV_and_atom": 0.63, "mean_Bader_charges_e": {"Ir": -1.43, "Ta": 1.17}}}, "over_the_hops": {"on_Ir_sites": {"barrier_eV": {"count": 2, "mean": {"r²SCAN": 1.06, "PBEsol": 1.14, "RPBE": 0.98}, "r²SCAN's_range": [0.81, 1.31], "r²SCAN's_standard_error": 0.25, "methods'_agreement_beyond_0.05_eV": {"on_each_member's_sign": {"agree": 2, "disagree": 0}, "on_each_pair's_order": {"agree": 1, "disagree": 0}}}}, "on_Ta_sites": {"substitution_energy_eV": {"count": 2, "mean": {"r²SCAN": -0.6, "PBEsol": -0.56, "RPBE": -0.56}, "r²SCAN's_range": [-0.62, -0.57], "r²SCAN's_standard_error": 0.02, "methods'_agreement_beyond_0.05_eV": {"on_each_member's_sign": {"agree": 2, "disagree": 0}, "on_each_pair's_order": {"agree": 0, "disagree": 0, "too_close_to_tell": 1}}}, "binding_to_the_vacancy_eV": {"count": 2, "mean": {"r²SCAN": -0.84, "PBEsol": -0.83, "RPBE": -0.78}, "r²SCAN's_range": [-1.03, -0.66], "r²SCAN's_standard_error": 0.19, "methods'_agreement_beyond_0.05_eV": {"on_each_member's_sign": {"agree": 2, "disagree": 0}, "on_each_pair's_order": {"agree": 1, "disagree": 0}}}, "barrier_eV": {"count": 2, "mean": {"r²SCAN": 0.7, "PBEsol": 0.68, "RPBE": 0.65}, "r²SCAN's_range": [0.28, 1.13], "r²SCAN's_standard_error": 0.43, "methods'_agreement_beyond_0.05_eV": {"on_each_member's_sign": {"agree": 2, "disagree": 0}, "on_each_pair's_order": {"agree": 1, "disagree": 0}}}, "activation_over_the_host's_own_atom_eV": {"count": 2, "mean": {"r²SCAN": 1.0, "PBEsol": 1.07, "RPBE": 0.92}, "r²SCAN's_range": [0.99, 1.01], "r²SCAN's_standard_error": 0.01, "methods'_agreement_beyond_0.05_eV": {"on_each_member's_sign": {"agree": 2, "disagree": 0}, "on_each_pair's_order": {"agree": 0, "disagree": 0, "too_close_to_tell": 1}}}}}, "hops": [{"hop": 1, "cell": 1, "between_sites_of": "Ta", "barrier_eV": {"r²SCAN": 0.28, "PBEsol": 0.31, "RPBE": 0.26}, "end_over_start_eV": {"r²SCAN": -0.1, "PBEsol": -0.04, "RPBE": -0.06}, "substitution_energy_eV": {"r²SCAN": -0.62, "PBEsol": -0.58, "RPBE": -0.58}, "binding_to_the_vacancy_eV": {"r²SCAN": -1.03, "PBEsol": -1.04, "RPBE": -0.96}, "activation_over_the_host's_own_atom_eV": {"r²SCAN": 1.01, "PBEsol": 1.14, "RPBE": 0.96}, "barrier_of_the_host's_own_atom_eV": {"r²SCAN": 0.3, "PBEsol": 0.21, "RPBE": 0.27}, "vacancy's_formation_energy_with_no_guest_eV": {"r²SCAN": 1.76, "PBEsol": 1.9, "RPBE": 1.63}, "log10_of_the_hop's_rate_per_s": {"100 °C": {"r²SCAN": 9.1, "PBEsol": 8.7, "RPBE": 9.4, "spread": 0.7}, "400 °C": {"r²SCAN": 11.1, "PBEsol": 10.8, "RPBE": 11.2, "spread": 0.4}}, "in_r²SCAN": {"with_no_vacancy": {"distance_from_the_site_Å": 0.1, "neighbours": {"Ir": {"count": 5, "shortest_Å": 2.61, "mean_Å": 2.69}, "Ta": {"count": 6, "shortest_Å": 2.58, "mean_Å": 2.86}}, "charge_e": -1.02, "volume_Å³": 18.0, "moment_μB": 0.0}, "at_the_start": {"neighbours": {"Ir": {"count": 6, "shortest_Å": 2.59, "mean_Å": 2.79}, "Ta": {"count": 4, "shortest_Å": 2.69, "mean_Å": 2.89}}, "charge_e": -0.65, "volume_Å³": 20.1, "moment_μB": 0.0, "atoms_near": "Ir -0.54 1.70 1.88; Ir 1.09 1.84 -1.62; Ta -1.48 -2.16 0.62; Ir -0.26 -0.98 2.58; Ta 2.63 -0.11 -0.90; Ir 1.22 -2.45 -0.79; Ta -2.76 0.43 0.55; Ir -1.37 2.42 -0.73; Ir 2.03 2.01 0.83; Ta 2.33 -0.08 2.27"}, "at_the_top": {"neighbours": {"Ir": {"count": 6, "shortest_Å": 2.75, "mean_Å": 2.89}, "Ta": {"count": 4, "shortest_Å": 2.6, "mean_Å": 2.87}}, "charge_e": -0.65, "volume_Å³": 20.5, "moment_μB": 0.0, "atoms_near": "Ta -1.05 -2.13 1.06; Ta -2.37 0.59 1.04; Ir 1.60 1.92 -1.15; Ir -0.89 2.60 -0.38; Ir -0.04 1.73 2.17; Ir 1.66 -2.35 -0.42; Ir 0.32 -0.88 2.89; Ta 3.03 -0.05 -0.42; Ir -2.73 -1.16 -0.94; Ta -0.66 -2.57 -1.76"}, "moving_most_across_the_top": "the guest", "at_the_end": {"neighbours": {"Ir": {"count": 6, "shortest_Å": 2.73, "mean_Å": 2.91}, "Ta": {"count": 4, "shortest_Å": 2.68, "mean_Å": 2.88}}, "charge_e": -0.68, "volume_Å³": 20.5, "moment_μB": 0.0}, "jump_Å": 1.38, "neighbours_left_behind": 4, "other_atoms_that_moved_over_1_Å": [], "band": [[0.0, 0.0], [0.2, 0.04], [0.4, 0.19], [0.7, 0.28], [1.0, 0.1], [1.3, -0.08], [1.4, -0.11]], "moved_with_spin": false, "rise_in_the_cell's_pressure_from_start_to_top_GPa": -0.06, "estimated_change_at_a_relaxed_volume_eV": {"barrier": 0.0}}}, {"hop": 2, "cell": 1, "between_sites_of": "Ta", "barrier_eV": {"r²SCAN": 1.13, "PBEsol": 1.06, "RPBE": 1.04}, "end_over_start_eV": {"r²SCAN": 0.27, "PBEsol": 0.31, "RPBE": 0.31}, "substitution_energy_eV": {"r²SCAN": -0.57, "PBEsol": -0.54, "RPBE": -0.53}, "binding_to_the_vacancy_eV": {"r²SCAN": -0.66, "PBEsol": -0.62, "RPBE": -0.6}, "activation_over_the_host's_own_atom_eV": {"r²SCAN": 0.99, "PBEsol": 1.0, "RPBE": 0.89}, "barrier_of_the_host's_own_atom_eV": {"r²SCAN": 0.8, "PBEsol": 0.68, "RPBE": 0.75}, "vacancy's_formation_energy_with_no_guest_eV": {"r²SCAN": 2.48, "PBEsol": 2.58, "RPBE": 2.29}, "log10_of_the_hop's_rate_per_s": {"100 °C": {"r²SCAN": -2.4, "PBEsol": -1.4, "RPBE": -1.1, "spread": 1.3}, "400 °C": {"r²SCAN": 4.7, "PBEsol": 5.2, "RPBE": 5.4, "spread": 0.7}}, "in_r²SCAN": {"with_no_vacancy": {"distance_from_the_site_Å": 0.1, "neighbours": {"Ir": {"count": 4, "shortest_Å": 2.69, "mean_Å": 2.75}, "Ta": {"count": 8, "shortest_Å": 2.66, "mean_Å": 2.86}}, "charge_e": -1.37, "volume_Å³": 19.1, "moment_μB": 0.0}, "at_the_start": {"neighbours": {"Ir": {"count": 4, "shortest_Å": 2.68, "mean_Å": 2.78}, "Ta": {"count": 7, "shortest_Å": 2.61, "mean_Å": 2.86}}, "charge_e": -1.18, "volume_Å³": 20.8, "moment_μB": 0.0, "atoms_near": "Ta 0.54 2.52 0.44; Ta -1.94 1.29 -1.26; Ir 1.97 -0.96 -1.54; Ir -1.36 1.46 1.83; Ir -0.63 -1.32 2.37; Ta 1.70 -1.93 1.07; Ta 2.68 0.83 0.30; Ir -0.56 -0.79 -2.81; Ta 0.93 1.62 -2.33; Ta -2.90 -0.44 0.97; Ta 1.24 0.62 2.79"}, "at_the_top": {"neighbours": {"Ir": {"count": 3, "shortest_Å": 2.7, "mean_Å": 2.81}, "Ta": {"count": 4, "shortest_Å": 2.61, "mean_Å": 2.73}}, "charge_e": -0.94, "volume_Å³": 21.8, "moment_μB": 0.0, "atoms_near": "Ta -2.00 0.85 1.45; Ta -2.20 -0.28 -1.47; Ir 0.24 0.53 -2.63; Ta -0.83 2.45 -0.84; Ir 0.42 0.00 2.77; Ir 2.61 0.68 -1.12; Ta 2.59 -0.48 1.29; Ir 1.86 -2.84 0.12; Ir -0.35 2.75 2.16; Ir -0.77 -2.03 -2.78; Ta 2.24 -1.66 -2.22; Ta -1.63 -2.04 2.45"}, "moving_most_across_the_top": "the guest", "at_the_end": {"neighbours": {"Ir": {"count": 4, "shortest_Å": 2.83, "mean_Å": 2.93}, "Ta": {"count": 6, "shortest_Å": 2.64, "mean_Å": 2.92}}, "charge_e": -1.07, "volume_Å³": 21.7, "moment_μB": 0.0}, "jump_Å": 2.97, "neighbours_left_behind": 8, "other_atoms_that_moved_over_1_Å": [], "band": [[0.0, 0.0], [0.3, 0.34], [1.0, 0.78], [1.6, 1.06], [2.1, 0.96], [2.7, 0.56], [3.0, 0.21]], "moved_with_spin": false, "rise_in_the_cell's_pressure_from_start_to_top_GPa": -0.49, "estimated_change_at_a_relaxed_volume_eV": {"barrier": -0.03}}}, {"hop": 3, "cell": 2, "between_sites_of": "Ir", "barrier_eV": {"r²SCAN": 1.31, "PBEsol": 1.44, "RPBE": 1.19}, "end_over_start_eV": {"r²SCAN": -0.84, "PBEsol": -0.63, "RPBE": -0.83}, "vacancy's_formation_energy_with_no_guest_eV": {"r²SCAN": 3.1, "PBEsol": 3.02, "RPBE": 2.92}, "log10_of_the_hop's_rate_per_s": {"100 °C": {"r²SCAN": -4.8, "PBEsol": -6.6, "RPBE": -3.2, "spread": 3.4}, "400 °C": {"r²SCAN": 3.3, "PBEsol": 2.3, "RPBE": 4.2, "spread": 1.9}}, "in_r²SCAN": {"at_the_start": {"neighbours": {"Ir": {"count": 5, "shortest_Å": 2.68, "mean_Å": 2.83}, "Ta": {"count": 6, "shortest_Å": 2.6, "mean_Å": 2.76}}, "charge_e": -1.31, "volume_Å³": 19.9, "moment_μB": 0.0, "atoms_near": "Ta -1.02 -0.80 -2.26; Ir 1.23 2.29 0.69; Ta 2.53 -0.70 0.56; Ta 1.17 1.50 -1.92; Ta -2.66 0.51 -0.03; Ir -1.90 -1.89 0.46; Ir 0.06 -1.87 2.13; Ir -1.09 2.58 -0.73; Ta 0.88 0.49 2.73; Ta 0.67 -2.83 -0.42; Ir -1.21 1.92 1.97"}, "at_the_top": {"neighbours": {"Ir": {"count": 2, "shortest_Å": 3.02, "mean_Å": 3.1}, "Ta": {"count": 8, "shortest_Å": 2.52, "mean_Å": 2.93}}, "charge_e": -1.59, "volume_Å³": 22.5, "moment_μB": 0.0, "atoms_near": "Ta 0.12 2.28 -1.07; Ta 1.84 -0.27 1.78; Ta -0.09 -2.48 0.69; Ta -2.13 -0.33 -1.43; Ta 2.12 -0.72 -1.49; Ir 0.27 2.57 1.57; Ir -2.56 -1.29 1.35; Ta 0.01 0.33 -3.47; Ta -0.01 -2.73 -2.18; Ir -0.75 -1.32 3.15; Ta 2.80 2.03 0.51"}, "moving_most_across_the_top": "the guest", "at_the_end": {"neighbours": {"Ir": {"count": 1, "shortest_Å": 2.86, "mean_Å": 2.86}, "Ta": {"count": 10, "shortest_Å": 2.59, "mean_Å": 2.91}}, "charge_e": -1.98, "volume_Å³": 23.2, "moment_μB": 0.0}, "jump_Å": 2.62, "neighbours_left_behind": 7, "other_atoms_that_moved_over_1_Å": [], "band": [[0.0, 0.0], [0.0, 0.08], [0.0, 0.09], [0.3, 0.37], [0.8, 0.82], [1.5, 1.28], [1.9, 1.07], [2.3, 0.31], [2.5, -0.5], [2.6, -0.71], [2.6, -0.78]], "moved_with_spin": false, "rise_in_the_cell's_pressure_from_start_to_top_GPa": 0.82, "estimated_change_at_a_relaxed_volume_eV": {"barrier": 0.04}}}, {"hop": 4, "cell": 3, "between_sites_of": "Ir", "barrier_eV": {"r²SCAN": 0.81, "PBEsol": 0.84, "RPBE": 0.77}, "end_over_start_eV": {"r²SCAN": 0.23, "PBEsol": 0.22, "RPBE": 0.22}, "vacancy's_formation_energy_with_no_guest_eV": {"r²SCAN": 2.31, "PBEsol": 2.32, "RPBE": 2.15}, "log10_of_the_hop's_rate_per_s": {"100 °C": {"r²SCAN": 1.9, "PBEsol": 1.5, "RPBE": 2.5, "spread": 1.0}, "400 °C": {"r²SCAN": 7.1, "PBEsol": 6.9, "RPBE": 7.4, "spread": 0.5}}, "in_r²SCAN": {"at_the_start": {"neighbours": {"Ir": {"count": 3, "shortest_Å": 2.69, "mean_Å": 2.81}, "Ta": {"count": 8, "shortest_Å": 2.62, "mean_Å": 2.91}}, "charge_e": -1.37, "volume_Å³": 21.0, "moment_μB": 0.0, "atoms_near": "Ta 1.87 0.79 1.65; Ta -0.96 1.71 1.76; Ta -2.03 1.13 -1.25; Ta 0.56 0.66 -2.51; Ir -0.11 -0.85 2.55; Ir -0.99 -1.49 -2.10; Ta -0.37 -2.73 0.35; Ir 2.31 1.71 -0.81; Ta 0.18 3.16 -0.44; Ta 3.17 -0.98 -0.34; Ta -3.11 -0.02 1.35"}, "at_the_top": {"neighbours": {"Ir": {"count": 3, "shortest_Å": 2.74, "mean_Å": 3.0}, "Ta": {"count": 8, "shortest_Å": 2.47, "mean_Å": 2.96}}, "charge_e": -1.2, "volume_Å³": 21.7, "moment_μB": 0.0, "atoms_near": "Ta 2.41 0.40 0.36; Ta -1.73 -1.58 1.09; Ir -2.20 -0.08 -1.63; Ta 0.98 -1.21 2.39; Ta -0.63 2.02 -1.97; Ta 0.64 2.14 2.00; Ir 1.85 1.08 -2.19; Ir -1.32 0.57 2.85; Ta 1.55 -1.68 -2.25; Ta 0.71 -3.19 0.02; Ir 1.19 3.04 -0.38; Ta -1.22 -2.54 -1.99"}, "moving_most_across_the_top": "the guest", "at_the_end": {"neighbours": {"Ir": {"count": 3, "shortest_Å": 2.74, "mean_Å": 2.94}, "Ta": {"count": 7, "shortest_Å": 2.52, "mean_Å": 2.78}}, "charge_e": -1.33, "volume_Å³": 21.0, "moment_μB": 0.0}, "jump_Å": 2.59, "neighbours_left_behind": 7, "other_atoms_that_moved_over_1_Å": [], "band": [[0.0, 0.0], [0.3, 0.07], [0.6, 0.16], [1.0, 0.36], [1.4, 0.59], [1.8, 0.8], [2.4, 0.33], [2.6, 0.23]], "moved_with_spin": false, "rise_in_the_cell's_pressure_from_start_to_top_GPa": 0.11, "estimated_change_at_a_relaxed_volume_eV": {"barrier": 0.0}}}], "run_times": ["r²SCAN relaxations and elastic bands in our DFT code, for a hop into a vacancy, 3 runs (99 atoms): 33 to 50 s each on one H200.", "searches for lower electronic states, and single points in r²SCAN, PBEsol and RPBE, in our DFT code, 8 runs (99 to 100 atoms): 58 to 162 s each on one H200.", "a search for paths on the learned potential PET-MAD-S 1.6, 2 runs (99 atoms): 407 to 679 s each on 4 vCPUs (AMD EPYC, Intel Xeon).", "r²SCAN relaxations and elastic bands in our DFT code, for a hop into a vacancy, 2 runs (99 atoms): 924 to 1,001 s each on 16 vCPUs (AMD EPYC).", "r²SCAN relaxations in our DFT code, of a guest on the host's site, 2 runs (100 atoms): 349 to 416 s each on 8 vCPUs (AMD EPYC).", "searches for lower electronic states, and single points in r²SCAN, PBEsol and RPBE, in our DFT code, 2 runs (100 atoms): 2,212 to 2,618 s each on 16 vCPUs (AMD EPYC).", "r²SCAN relaxations and elastic bands in our DFT code, for a hop into a vacancy (99 atoms): 38 s on one H100.", "r²SCAN relaxation of an element's crystal in our DFT code, 2 runs (1 atoms): 9 to 21 s each on 8 vCPUs (AMD EPYC).", "PBEsol relaxation of an element's crystal in our DFT code, 2 runs (1 atoms): 7 to 16 s each on 8 vCPUs (AMD EPYC).", "RPBE relaxation of an element's crystal in our DFT code, 2 runs (1 atoms): 7 to 20 s each on 8 vCPUs (AMD EPYC).", "searches for lower electronic states, and single points in r²SCAN, PBEsol and RPBE, in our DFT code (100 atoms): 60 s on one H100."]}